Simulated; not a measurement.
{"formula": "ZnMoTeO6", "space_group": "P2_12_12", "property": "point defect", "of": {"defect": "O vacancy", "site": ["O", "4c", 0.1523, 0.2845, 0.5721]}, "method": {"name": "HSE06 supercell at one k-point, with the atoms held where r²SCAN+rVV10 left them after a search in PBEsol, and corrected for its size", "program": "VASP 6.6.1, with our DFT code for the band gap and the permittivities, and pydefect 0.10.1 for the correction", "known_error": "Seven anion vacancies' levels were 0.5 eV from measured ones on average."}, "notes": ["Charges from +2 to −4 were calculated, in a supercell of 72 atoms whose images lie 10.3 Å apart. There, at one mean-value k-point, away from Γ, VASP relaxed 15 defect structures with PBEsol, and then, with r²SCAN+rVV10, the best at each charge that the defect held. A relaxation stops, often at its first step in the second functional, once it is predicted to gain under 4 meV more in the first or 8 meV in the second, and that gain is counted. One that runs out of steps may have up to 50 meV left. The size correction (after Kumagai and Oba) uses a static permittivity of 7 to 23 by axis. Of three sites it is on the one that is lowest at a charge of +2, by 0.04 and 0.49 eV in PBEsol. Its other charges were started only there, and on another site its levels may differ.", "In such a compound of Mo, HSE06's gap may be too wide as well as too narrow, and the levels' depths err with it.", "The remaining notes are on the crystal's structure and ground state.", "In a wide-gap oxide of Ti, V, Nb, Ta, Mo or W, the gap in r²SCAN+rVV10 is typically 0 to 15% below the measured edge of absorption, by our tests."], "caution": "Some of these results are doubtful; see the notes after them.", "values": {"host_band_gap_eV": 4.13, "stable_charges": null, "transition_levels": [{"charges": "+2/+1", "above_valence_band_eV": 2.92, "below_conduction_band_eV": 1.21}, {"charges": "+1/-2", "above_valence_band_eV": null, "below_conduction_band_eV": null}]}, "structure": {"cell": {"a": 5.019, "b": 5.241, "c": 8.812}, "sites": [["Zn", "2a", 0, 0, 0.0237], ["Mo", "2b", 0, 0.5, 0.6892], ["Te", "2b", 0, 0.5, 0.2478], ["O", "4c", 0.1523, 0.2845, 0.5721], ["O", "4c", 0.2238, 0.6745, 0.1072], ["O", "4c", 0.2367, 0.1772, 0.2068]], "relaxed_in": "r²SCAN+rVV10", "starting_structure": "a measured one from the Crystallography Open Database"}, "ground_state": {"method": "r²SCAN+rVV10", "program": "our DFT code", "energy_above_hull_meV_per_atom": 13, "magnetic_order": "none"}, "notes_on_the_results": {"notes": ["VASP then ran HSE06 on seven of the defect's structures and on the perfect cell, with the atoms held. Those are the states that were stable in r²SCAN or might become so, and the hybrid hasn't tested any other charge. The valence-band top is the perfect cell's highest level, moved by r²SCAN's step from its k-point to the true top, and the gap of 4.1 eV is HSE06's by our DFT code. These values leave out spin–orbit coupling, which narrows the ground state's gap by 0.03 eV.", "The study in r²SCAN has these doubts. The closed shell at a charge of 0 came out unstable beside a stable open one, from whose structure it wasn't started. So a lower form or spin of it may have been missed, and its energy and levels aren't settled. A charge more negative than −2 would be unusual for this defect, and isn't counted. A separate search, for the crystal's neutral vacancies, which our DFT code relaxed from a learned potential's guesses, found this defect lower, with a formation energy at the valence-band top of 1.96 eV at a charge of 0, though perhaps on another site. So a stable charge or a level may be missing or wrong here. Whether a charge more negative than −2 is stable isn't known, since that turns on an energy that this method can't give. The hybrid ran only on its structures, so a level beside a charge of 0 and −3 isn't settled here either.", "As the Fermi level rises through the gap, the defect's charge seems to go from +2 to +1, then −2, then −3. (+2/+1) lies 2.92 eV above the valence-band top and 1.21 eV below the conduction-band bottom. (+1/−2) isn't settled, and came out 3.45 eV above the valence-band top and 0.68 eV below the conduction-band bottom. It takes more than one electron at once (negative U), and there the charge 0 lies 0.13 eV higher and −1 lies 0.17 eV higher. (−2/−3) isn't settled, and came out 3.88 eV above the valence-band top and 0.25 eV below the conduction-band bottom.", "Counting from the valence-band top, the study from r²SCAN+rVV10's energies, in the same gap, has (+2/+1) at 3.02 eV; (+1/−2) at 3.23 eV; (−2/−3) at 3.82 eV. Not all of that study's levels are settled.", "At a charge of +2, its nearest Mo (at first 1.71 Å away) moves about 0.8 Å outwards. At a charge of +1, with one unpaired electron and 86% of the atoms' spin on one Mo, one O atom nearby moves 2.6 Å, into the empty site (so that the vacancy is then on that atom's site), and then has 1 Mo at 1.69 Å. At a charge of −2, one Te atom nearby moves 1.3 Å towards the site, and then has 1 O at 2.00 Å. At a charge of −3, with one unpaired electron and 73% of the atoms' spin on one Mo, one Te atom nearby moves 1.4 Å towards the site, and then has 1 O at 2.02 Å.", "At a charge of +1, HSE06 leaves a force of 1.2 eV/Å, net of any in the perfect cell, on an atom, so that state might gain up to some tenths of an eV by relaxing.", "That near the conduction-band bottom, and at so high a charge, (−2/−3) may not lie in the gap at all, given the error of the correction for the cell's size. At a charge of −3 the defect has more electrons than its kind usually holds. The extra electrons may be trapped on the host's atoms beside it, and no run shows whether they would be lower if trapped far away.", "At a charge of +1 the vacancy has moved from the site that is named to a neighbouring one, which may be of another kind. Only the nearest neighbours are listed, so longer bonds may be left out."]}, "run_times": {"this_property": ["Our DFT code, r²SCAN single point, 2 runs (18 atoms): 11 s (48 k-points) and 30 s (150 k-points) on 4 vCPUs (Intel Xeon 6975P-C).", "Our DFT code, r²SCAN single point with band energies (18 atoms, 48 k-points, bands at 71 k-points): 10 s on 16 vCPUs (AMD EPYC).", "Our DFT code, r²SCAN single point with band energies, 3 runs (18 atoms): from 12 s (48 k-points, bands at 17 k-points) to 40 s (48 k-points, bands at 46 k-points) on 4 vCPUs (Intel Xeon), summing to 71 s.", "Our DFT code, HSE06 single point with band energies (18 atoms, 24 k-points, bands at 7 k-points): 1.7 min on 16 vCPUs (AMD EPYC).", "Our DFT code, r²SCAN DFPT Γ-point phonons, permittivity and Born charges with their ground state (18 atoms, 48 k-points, further k-points of its own for the field's response): 4.5 min on 4 vCPUs (Intel Xeon Platinum 8488C).", "pydefect, finite-size charge corrections, 26 runs: 2 to 5 s each on 4 vCPUs, summing to 64 s.", "Its runs, timed or not, include those on the perfect crystal, and the semilocal search for the defect's structures."]}}